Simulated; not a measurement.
{"material": "amorphous SiO₂/largely crystalline HfO₂ with an oxide layer of 50% Dy and 50% Mg", "family": "dipole layers between amorphous silica and largely crystalline hafnia", "design": {"dopant": "Mg", "codopant": "Dy", "share": 50}, "added_cations_1e14_per_cm2": {"Dy": 3.63, "Mg": 3.63}, "method": "Learned potentials made this structure. NEP89 quenched the two films, and PET-MAD relaxed them, and then, with every mass set to 25 u, melted the middle of the stack at 5000 K, held it at 3200 K for 4.5 ps, cooled it to 1400 K in 9 ps and then to 100 K, and relaxed it. r²SCAN in our DFT code at 500 eV (PAW, Γ point, dipole correction) then relaxed it for up to 12 steps, towards 0.12 eV/Å. Atoms tagged 0 stayed where the potentials put them, and those tagged 2 moved as one body. The undoped stacks' and crystalline oxides' values were calculated beforehand in our DFT code, with the same PAW files. A threshold shift is the vacuum step of a blank, which is the same stack with a layer of HfO₂, less this stack's. The learned potential is poor for open 4f shells, so it melted Y in place of Dy, and only the DFT relaxation tells the two apart. There Dy is trivalent, with its 4f electrons held in the core, so their levels are left out of the gap.", "check_against_measurements": "This method missed its check: for six elements, differences between mean shifts were 0.32 V off, where 0.25 was allowed and predicting no change gives 0.44. That supports a large change's direction, and not its size. The other quantities are unchecked. Measured with Dy alone, in other stacks: about −0.25 V from a 1 nm cap, of which an unknown share reached the interface (Van Elshocht et al., Journal of Vacuum Science and Technology B 27, 209, 2009).", "limits": "There is no silicon channel, gate metal or fixed charge, and the layer was put at the interface by hand. The potentials have no explicit long-range electrostatics. PET-MAD's energies favour large dipoles more than r²SCAN's do, so it probably exaggerates differences between layers. The slab's free faces can set its gap. The melt's height is fixed by an assumed volume for each oxide, which the added thickness mostly repeats.", "note": "This is one small glass. Its step scatters from glass to glass by 0.6 to 1.2 V, depending on the layer, so only the mean of many is a prediction. A state's shares are as our DFT code divides it among the atoms, and another division would give other shares.", "caution": "Some of these results are doubtful; see the notes after them.", "zero_of_the_shifts": "The blank only adds HfO₂ to HfO₂, which should shift nothing, yet its vacuum step lies 0.26 ± 0.05 V from that of the stack with no layer, for an unknown cause. So the zero of these shifts is unsure by about that much, and those from the blank were mostly more negative than the measured ones.", "threshold_shift_of_all_cells_V": {"mean": -0.388, "standard_error": 0.078, "cells": 128, "mean_from_the_stack_with_no_layer": -0.124}, "r2SCAN": {"vacuum_step_hafnia_less_silica_eV": -0.905, "slab_gap_eV": 3.746, "highest_filled_state_shares": {"O": 0.94, "Si": 0.02, "Hf": 0.02, "Dy": 0.01, "Mg": 0.01}, "lowest_empty_state_shares": {"O": 0.41, "Si": 0.0, "Hf": 0.58, "Dy": 0.0, "Mg": 0.0}, "threshold_shift_V": -0.588, "largest_force_left_eV_per_angstrom": 0.103, "dopants": {"Dy": {"effective_coordination_number": 4.67, "oxygen_bond_angstrom": 2.221, "share_of_its_oxygens_on_Si": 0.43, "share_of_its_oxygens_on_Hf": 0.57}, "Mg": {"effective_coordination_number": 3.61, "oxygen_bond_angstrom": 1.976, "share_of_its_oxygens_on_Si": 0.64, "share_of_its_oxygens_on_Hf": 0.43}}, "Si_O_Si_bridges": 40, "oxygens_on_one_Si": 16, "O_O_bonds": 0}, "HSE06_on_that_structure": {"vacuum_step_hafnia_less_silica_eV": -1.051, "slab_gap_eV": 4.776}, "structure_from_the_learned_potentials": {"cell_angstrom": [10.5, 10.5, 29.0], "elements": "O Si Si O O Si Si O O Si O O Si O O O O O Si O O O O O O O O O Si O O Si O O O Si Si O O O Si O O O Si O O Si O O Si Si Si O Si O O O O Si O O Si Si Si O Si Si O O O O Hf Hf O Hf Hf O O O Hf Hf O O O O O O O O O O Hf O O O Hf Hf Hf O O O O O O Hf O Hf O O O O O O O O O Hf Hf Hf O O O Hf O O O Hf O O Hf Hf Hf O O Hf O O Hf O O Hf O Hf Dy Mg Mg O O O O Dy O O O Mg Dy O O Mg Dy O", "tags": "100010111110100100110000101010101110111100001000010111000110101000100110121112112212122212122221121221112221121211222221211111121211212222111122111111111111111111", "positions_angstrom": [[10.39, 0.2, 9.965], [2.773, 7.508, 6.246], [5.548, 6.995, 7.05], [3.584, 1.217, 7.991], [2.087, 2.017, 10.115], [3.217, 6.475, 8.756], [10.156, 4.292, 10.544], [1.424, 2.204, 17.428], [3.602, 0.474, 12.889], [4.125, 10.021, 11.714], [10.128, 2.725, 10.092], [2.497, 7.604, 7.846], [0.558, 1.513, 10.646], [8.548, 8.969, 6.088], [0.393, 4.509, 6.825], [1.181, 7.32, 12.387], [6.854, 7.806, 7.562], [10.115, 5.268, 9.188], [3.563, 1.565, 9.554], [4.001, 0.217, 10.251], [9.142, 8.653, 8.658], [6.147, 5.694, 6.288], [2.276, 0.732, 5.859], [8.913, 0.657, 7.625], [0.693, 1.26, 12.219], [10.33, 0.14, 5.481], [8.081, 10.283, 17.66], [8.212, 4.478, 7.532], [7.333, 0.5, 16.303], [4.796, 1.503, 5.709], [8.874, 4.551, 11.539], [2.027, 4.667, 6.778], [2.849, 6.492, 10.343], [8.095, 0.36, 12.429], [4.52, 2.84, 9.923], [0.05, 9.358, 9.079], [6.06, 3.424, 9.604], [3.23, 8.692, 11.56], [5.723, 9.718, 11.865], [8.411, 6.099, 15.738], [6.69, 4.342, 6.989], [7.545, 0.778, 5.365], [4.416, 7.71, 6.094], [2.776, 3.269, 6.369], [6.842, 0.388, 11.504], [5.593, 3.934, 8.131], [2.401, 5.958, 5.81], [9.656, 5.201, 7.64], [9.346, 6.672, 7.029], [5.992, 1.795, 11.791], [8.824, 0.057, 6.093], [1.676, 3.278, 16.103], [1.992, 7.769, 11.118], [0.98, 8.373, 9.986], [1.202, 10.078, 6.186], [2.55, 5.073, 8.266], [4.798, 6.534, 8.41], [0.966, 4.568, 11.415], [6.386, 4.682, 10.585], [6.364, 1.635, 6.122], [7.478, 2.61, 9.44], [6.475, 1.238, 7.704], [5.329, 2.848, 12.887], [3.366, 1.736, 6.476], [7.773, 1.135, 8.687], [0.888, 9.844, 7.776], [7.306, 4.924, 11.954], [8.456, 7.984, 7.354], [6.737, 3.186, 5.877], [0.237, 4.051, 15.938], [7.356, 0.172, 9.929], [1.851, 8.677, 5.593], [4.678, 3.622, 19.512], [4.687, 2.168, 23.209], [4.884, 2.05, 18.411], [8.393, 3.579, 19.456], [1.32, 8.691, 19.399], [2.936, 1.02, 23.634], [5.178, 2.29, 14.41], [0.897, 7.295, 17.899], [2.934, 10.086, 22.106], [6.439, 10.084, 22.104], [8.305, 7.295, 18.305], [4.686, 3.421, 21.628], [2.962, 7.395, 19.499], [6.439, 8.712, 23.574], [9.937, 8.711, 23.586], [8.197, 8.673, 21.623], [6.167, 10.046, 15.677], [2.934, 6.273, 23.635], [8.387, 4.647, 17.825], [4.687, 0.697, 21.819], [9.934, 4.831, 22.11], [8.186, 5.949, 21.815], [6.437, 1.02, 23.632], [2.943, 9.93, 19.998], [8.134, 8.992, 19.23], [4.686, 7.419, 23.206], [2.632, 5.924, 18.073], [1.178, 8.673, 21.623], [8.189, 3.423, 21.626], [9.966, 9.55, 19.846], [6.5, 4.343, 20.018], [2.74, 2.215, 19.68], [1.185, 0.7, 21.817], [2.933, 4.832, 22.113], [4.685, 5.946, 21.82], [1.02, 3.23, 19.413], [6.108, 7.045, 15.67], [6.438, 3.461, 23.581], [6.398, 9.661, 20.0], [8.188, 0.7, 21.814], [6.795, 1.977, 16.683], [3.611, 9.134, 15.061], [1.185, 3.422, 21.63], [2.932, 8.712, 23.574], [6.436, 6.271, 23.633], [8.188, 2.167, 23.208], [6.436, 4.833, 22.11], [4.884, 8.439, 16.358], [4.687, 8.672, 21.623], [9.79, 2.172, 19.041], [3.068, 4.786, 19.817], [3.102, 0.858, 18.198], [3.354, 7.123, 16.694], [0.546, 6.632, 15.275], [8.651, 0.715, 15.39], [8.188, 7.419, 23.206], [9.925, 4.572, 20.098], [9.932, 3.459, 23.584], [5.004, 2.846, 16.434], [10.086, 5.733, 16.796], [1.183, 7.42, 23.207], [1.481, 9.988, 17.874], [9.933, 6.267, 23.635], [9.936, 10.081, 22.108], [9.936, 1.016, 23.635], [1.184, 5.948, 21.819], [4.642, 8.609, 19.536], [6.484, 4.003, 13.013], [3.834, 3.363, 12.428], [6.942, 6.072, 17.288], [2.936, 3.462, 23.585], [1.185, 2.166, 23.212], [9.72, 10.325, 13.628], [7.493, 7.314, 14.348], [2.359, 1.985, 13.053], [4.371, 9.72, 17.916], [1.898, 2.491, 14.766], [0.973, 4.809, 18.199], [5.658, 7.436, 18.284], [10.033, 6.404, 13.336], [3.75, 1.301, 16.348], [7.578, 6.314, 12.68], [0.568, 10.16, 15.354], [2.834, 4.321, 11.046], [1.674, 8.417, 15.819], [9.131, 8.258, 13.779], [3.02, 4.114, 16.65], [4.4, 0.398, 14.695], [10.246, 0.732, 16.995], [5.417, 4.571, 17.627]]}, "structure_after_r2SCAN": {"cell_angstrom": [10.5, 10.5, 29.0], "elements": "O Si Si O O Si Si O O Si O O Si O O O O O Si O O O O O O O O O Si O O Si O O O Si Si O O O Si O O O Si O O Si O O Si Si Si O Si O O O O Si O O Si Si Si O Si Si O O O O Hf Hf O Hf Hf O O O Hf Hf O O O O O O O O O O Hf O O O Hf Hf Hf O O O O O O Hf O Hf O O O O O O O O O Hf Hf Hf O O O Hf O O O Hf O O Hf Hf Hf O O Hf O O Hf O O Hf O Hf Dy Mg Mg O O O O Dy O O O Mg Dy O O Mg Dy O", "tags": "100010111110100100110000101010101110111100001000010111000110101000100110121112112212122212122221121221112221121211222221211111121211212222111122111111111111111111", "positions_angstrom": [[10.408, 0.191, 9.967], [2.773, 7.508, 6.246], [5.548, 6.995, 7.05], [3.584, 1.217, 7.991], [2.182, 1.911, 10.177], [3.217, 6.475, 8.756], [10.225, 4.275, 10.522], [1.675, 1.889, 17.341], [3.724, 0.358, 12.806], [4.258, 9.938, 11.616], [10.261, 2.717, 10.057], [2.497, 7.604, 7.846], [0.626, 1.475, 10.644], [8.548, 8.969, 6.088], [0.393, 4.509, 6.825], [1.288, 7.327, 12.423], [6.854, 7.806, 7.562], [10.115, 5.268, 9.188], [3.644, 1.528, 9.555], [4.183, 0.173, 10.171], [9.142, 8.653, 8.658], [6.147, 5.694, 6.288], [2.276, 0.732, 5.859], [8.913, 0.657, 7.625], [0.758, 1.203, 12.211], [10.33, 0.14, 5.481], [8.346, 9.917, 17.553], [8.212, 4.478, 7.532], [7.598, 0.166, 16.22], [4.796, 1.503, 5.709], [8.939, 4.448, 11.516], [2.027, 4.667, 6.778], [2.852, 6.458, 10.342], [8.22, 0.21, 12.422], [4.587, 2.804, 9.936], [0.05, 9.358, 9.079], [6.096, 3.416, 9.591], [3.31, 8.658, 11.416], [5.84, 9.61, 11.819], [8.674, 5.822, 15.573], [6.69, 4.342, 6.989], [7.545, 0.778, 5.365], [4.416, 7.71, 6.094], [2.776, 3.269, 6.369], [6.964, 0.292, 11.504], [5.593, 3.934, 8.131], [2.401, 5.958, 5.81], [9.656, 5.201, 7.64], [9.346, 6.672, 7.029], [6.114, 1.699, 11.762], [8.824, 0.057, 6.093], [1.909, 2.992, 16.049], [2.021, 7.757, 11.1], [0.977, 8.355, 9.991], [1.202, 10.078, 6.186], [2.55, 5.073, 8.266], [4.798, 6.534, 8.41], [1.017, 4.594, 11.421], [6.437, 4.668, 10.57], [6.364, 1.635, 6.122], [7.519, 2.61, 9.417], [6.475, 1.238, 7.704], [5.467, 2.742, 12.865], [3.366, 1.736, 6.476], [7.773, 1.135, 8.687], [0.888, 9.844, 7.776], [7.385, 4.865, 11.926], [8.456, 7.984, 7.354], [6.737, 3.186, 5.877], [0.483, 3.775, 15.884], [7.428, 0.146, 9.913], [1.851, 8.677, 5.593], [4.944, 3.278, 19.413], [4.968, 1.769, 23.09], [5.156, 1.697, 18.342], [8.655, 3.231, 19.321], [1.61, 8.337, 19.281], [3.217, 0.62, 23.514], [5.378, 2.089, 14.347], [1.168, 6.972, 17.797], [3.215, 9.686, 21.987], [6.721, 9.685, 21.985], [8.667, 6.934, 18.105], [4.968, 3.022, 21.508], [3.262, 7.052, 19.374], [6.72, 8.312, 23.455], [10.218, 8.311, 23.466], [8.479, 8.274, 21.503], [6.462, 9.707, 15.546], [3.216, 5.873, 23.515], [8.636, 4.313, 17.687], [4.968, 0.297, 21.699], [10.216, 4.431, 21.991], [8.468, 5.55, 21.695], [6.719, 0.62, 23.513], [3.229, 9.575, 19.876], [8.419, 8.594, 19.103], [4.968, 7.019, 23.087], [2.907, 5.586, 17.958], [1.46, 8.273, 21.503], [8.47, 3.024, 21.506], [10.239, 9.171, 19.71], [6.775, 3.984, 19.906], [2.998, 1.87, 19.575], [1.467, 0.301, 21.698], [3.215, 4.433, 21.993], [4.967, 5.547, 21.7], [1.288, 2.906, 19.293], [6.321, 6.715, 15.566], [6.72, 3.061, 23.461], [6.696, 9.292, 19.886], [8.47, 0.3, 21.695], [7.03, 1.627, 16.603], [3.87, 8.846, 14.91], [1.467, 3.022, 21.511], [3.214, 8.313, 23.455], [6.718, 5.872, 23.514], [8.47, 1.767, 23.089], [6.718, 4.434, 21.99], [5.121, 8.143, 16.22], [4.969, 8.272, 21.503], [10.048, 1.837, 18.899], [3.323, 4.43, 19.712], [3.374, 0.517, 18.114], [3.607, 6.847, 16.604], [0.784, 6.361, 15.201], [8.922, 0.443, 15.337], [8.47, 7.019, 23.086], [10.178, 4.216, 19.972], [10.214, 3.059, 23.465], [5.262, 2.532, 16.371], [10.326, 5.468, 16.732], [1.464, 7.02, 23.088], [1.766, 9.636, 17.742], [10.215, 5.868, 23.516], [10.218, 9.681, 21.989], [10.218, 0.616, 23.516], [1.466, 5.548, 21.7], [4.942, 8.261, 19.414], [6.606, 3.91, 12.986], [3.97, 3.284, 12.439], [7.211, 5.747, 17.135], [3.218, 3.062, 23.466], [1.467, 1.766, 23.093], [9.929, 10.135, 13.552], [7.687, 7.205, 14.299], [2.495, 1.848, 12.957], [4.655, 9.379, 17.801], [2.169, 2.225, 14.714], [1.232, 4.513, 18.116], [6.014, 7.114, 18.189], [10.183, 6.215, 13.334], [4.009, 0.986, 16.273], [7.668, 6.261, 12.613], [0.843, 9.908, 15.228], [2.926, 4.388, 11.181], [1.917, 8.145, 15.718], [9.334, 8.089, 13.758], [3.266, 3.809, 16.601], [4.562, 0.154, 14.582], [10.516, 0.396, 16.929], [5.668, 4.251, 17.538]]}, "notes_on_the_results": {"known_limit": "Where our DFT code holds a lanthanide's 4f shell in the core, it uses pslibrary's PAW files with an added f projector. That projector was set by agreement with VASP, so a repeat in VASP isn't wholly independent. "}, "run_times": ["melt and quench of 2 cells with the learned potential PET-MAD, 64 runs (162 atoms): 2,444 to 7,464 s each on 4 vCPUs (AMD EPYC, Intel Xeon).", "r²SCAN relaxation in our DFT code, 128 runs (162 atoms): 111 to 1,557 s each on 16 vCPUs (AMD EPYC, Intel Xeon).", "HSE06 single point in our DFT code, 4 runs (162 atoms): 434 to 1,188 s each on 16 vCPUs (AMD EPYC, Intel Xeon)."]}